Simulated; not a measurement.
{"formula": "C8H14O12Zn", "space_group": "P-1", "property": "Bader charges", "method": {"name": "r²SCAN+rVV10, with Bader's analysis of the density", "program": "our DFT code", "known_error": "In our tests on over 100 crystals, our DFT code's and VASP's mean charges of an element differed by 0.01 e in the median, and by about 0.3 e at most, in perchlorates, where our DFT code's match a calculation with all the electrons."}, "notes": ["Sites are numbered by element in the order of the structure's list, and are given only where an element's atoms differ by 0.05 e or more.", "A Bader charge is not an oxidation state: in a salt it's usually smaller, and in an alloy it also counts how the atoms share the space.", "Our own script averages the atoms' charges, and gives any maximum of the density on a bond between two like atoms of a non-metal or metalloid to those atoms.", "The remaining notes are on the crystal's structure and ground state.", "In a crystal of molecules, the gap in r²SCAN+rVV10 was typically 35 to 45% narrower than by G₀W₀ in our tests."], "values": {"mean_charges_e": {"Zn": 1.44, "H": 0.49, "C": 0.83, "O": -1.25}, "charges_of_unlike_sites_e": {"H1": 0.14, "H2": 0.64, "H3": 0.66, "H4": 0.64, "H5": 0.64, "H6": 0.09, "H7": 0.64, "C1": 1.71, "C2": -0.04, "C3": 1.68, "C4": -0.04}, "mean_basin_volumes_Å3": {"Zn": 8.8, "H": 2.9, "C": 7.8, "O": 15.5}}, "structure": {"cell": {"a": 5.057, "b": 7.168, "c": 8.992, "alpha": 106.27, "beta": 106.88, "gamma": 90.07}, "sites": [["Zn", "1a", 0, 0, 0], ["H", "2i", 0.2108, 0.7489, 0.2972], ["H", "2i", 0.2068, 0.3474, 0.0177], ["H", "2i", 0.2868, 0.3863, 0.5409], ["H", "2i", 0.3387, 0.7346, 0.0262], ["H", "2i", 0.294, 0.3143, 0.1912], ["H", "2i", 0.3565, 0.9151, 0.5756], ["H", "2i", 0.5168, 0.9295, 0.1358], ["C", "2i", 0.0267, 0.8261, 0.6551], ["C", "2i", 0.0811, 0.7261, 0.369], ["C", "2i", 0.1646, 0.4134, 0.7317], ["C", "2i", 0.1627, 0.8226, 0.5282], ["O", "2i", 0.146, 0.9401, 0.7947], ["O", "2i", 0.1933, 0.4856, 0.878], ["O", "2i", 0.1966, 0.2787, 0.3782], ["O", "2i", 0.2569, 0.2496, 0.0757], ["O", "2i", 0.3364, 0.8565, 0.1088], ["O", "2i", 0.3433, 0.4613, 0.6665]], "relaxed_in": "r²SCAN+rVV10", "starting_structure": "a measured one from the Crystallography Open Database"}, "ground_state": {"method": "r²SCAN+rVV10", "program": "our DFT code", "energy_above_hull_meV_per_atom": 120, "magnetic_order": "none"}, "notes_on_the_results": {"notes": ["The remaining notes are on the crystal's structure and ground state.", "Its volume ends 7% smaller than in the measured structure from which it began. The calculation leaves out thermal and zero-point expansion."]}, "run_times": {"this_property": ["Our DFT code, r²SCAN+rVV10 single point with Bader charges (35 atoms, 144 k-points): 29 s on 16 vCPUs (Intel Xeon)."]}}